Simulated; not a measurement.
{"material": "amorphous Ti₀.₆Nb₀.₄O₂.₂ on 4H-SiC", "family": "amorphous insulators on GaN and silicon carbide", "design": {"channel": "4H-SiC", "host": "Ti", "guest": "Nb", "share": 0.4, "nitrogen": 0}, "what": "one periodic stack of amorphous Ti₀.₆Nb₀.₄O₂.₂ and 4H-SiC(0001), with two interfaces", "formula": "Nb12Ti18C120H24O78Si120", "method": "Quenched from the melt with the learned potential PET-MAD, and partly relaxed in r²SCAN with the channel's inner planes held. The barriers use this stack's line-up, HSE06 edges for the channel, and dielectric-dependent PBE0 edges for the vibrating glass. The channel is two mirrored halves, whose backs are capped with hydrogen and face each other across a gap.", "check_against_measurements": {"summary": "Barriers for holes were compared with 18 photoemission values from three groups, mostly of simple oxides on GaN. A change of insulator within one group's values was 0.63 eV off, against 1.03 eV for predicting no change, but among the metal oxides alone it was hardly better than predicting no change. Barriers for electrons failed the same check (1.6 eV off, no better than no change), and oxynitrides, the interface's own dipole and the other properties are unchecked.", "properties": {"barrier for holes": {"bar": "missed, with an error in a change of 0.63 eV, where 0.5 was allowed and predicting no change gives 1.03", "least_change_taken_as_resolved": "0.65 eV"}}, "failed": {"barrier for electrons": "an error in a change of 1.63 eV, against a bar of 0.50 and 1.60 for predicting no change"}}, "known_limit": "Against 12 measured cases on GaN and SiC, ten of this method's conduction edges were within about 0.8 eV, as often high as low. MgO's was about 3 eV too low, and that of an oxide of Al and Ti 1.5 eV too high. So a change in the barrier for electrons between insulators was no better than predicting none.", "caveats": ["By our own rule, a cell is partly crystallised if its cations' strongest Bragg peak is over half a perfect crystal's. Glassy ones have 0.15 to 0.4 of it, and some lie between.", "The hybrid's gaps of these glasses can miss those of real films by about 2 eV either way. Silica's is 9.9 eV against a measured 8.9 (Afanas'ev and Stesmans, 2000), and MgO's barriers on GaN are 2.3 eV for holes and 0.1 for electrons, against a measured 1.2 and 2.8 (Supardan and colleagues, 2019)."], "quench_ps": 13.8, "partly_crystallised": false, "strongest_bragg_peak_of_the_cations": 0.306, "barriers_ev": {"electrons": -0.299, "holes": 2.162}, "r2scan_gap_at_one_k_point_ev": 1.942, "largest_force_left_ev_angstrom": 0.088, "structure_from_learned_potential": {"lattice_angstrom": [[9.228, 5.328, 0.0], [-9.228, 5.328, 0.0], [0.0, 0.0, 45.263]], "sites_fractional": [["Si", 0.9952, 0.5018, 0.6076], ["Si", 0.1651, 0.8376, 0.6063], ["Si", 0.9973, 0.9979, 0.6062], ["Si", 0.1628, 0.3331, 0.605], ["Si", 0.3304, 0.6641, 0.6059], ["Si", 0.3349, 0.1702, 0.6052], ["Si", 0.4957, 0.4994, 0.6047], ["Si", 0.6638, 0.8311, 0.6056], ["Si", 0.5002, 0.0033, 0.6048], ["Si", 0.6661, 0.3361, 0.6048], ["Si", 0.8309, 0.6684, 0.6063], ["Si", 0.8311, 0.168, 0.6046], ["C", 0.1643, 0.6682, 0.5933], ["C", 0.3322, 0.0015, 0.5918], ["C", 0.1644, 0.1662, 0.5923], ["C", 0.3299, 0.4986, 0.591], ["C", 0.4974, 0.8331, 0.5923], ["C", 0.5002, 0.3356, 0.5908], ["C", 0.6642, 0.6656, 0.5915], ["C", 0.8314, 0.9998, 0.5922], ["C", 0.6662, 0.1694, 0.5908], ["C", 0.8323, 0.5029, 0.592], ["C", 0.9975, 0.833, 0.5916], ["C", 0.9981, 0.3362, 0.5918], ["Si", 0.1659, 0.6667, 0.5507], ["Si", 0.3329, 0.0001, 0.55], ["Si", 0.1661, 0.1664, 0.5502], ["Si", 0.3327, 0.4997, 0.5497], ["Si", 0.4994, 0.8331, 0.5502], ["Si", 0.5002, 0.3338, 0.5496], ["Si", 0.6665, 0.6663, 0.5499], ["Si", 0.8331, 0.9998, 0.5502], ["Si", 0.6666, 0.1673, 0.5496], ["Si", 0.8334, 0.5007, 0.5502], ["Si", 0.9994, 0.833, 0.5501], ["Si", 0.9997, 0.3344, 0.5501], ["C", 0.1667, 0.5, 0.536], ["C", 0.3333, 0.8333, 0.536], ["C", 0.1667, 1.0, 0.536], ["C", 0.3333, 0.3333, 0.536], ["C", 0.5, 0.6667, 0.536], ["C", 0.5, 0.1667, 0.536], ["C", 0.6667, 0.5, 0.536], ["C", 0.8333, 0.8333, 0.536], ["C", 0.6667, 1.0, 0.536], ["C", 0.8333, 0.3333, 0.536], ["C", 0.0, 0.6667, 0.536], ["C", 0.0, 0.1667, 0.536], ["Si", 0.1667, 0.5, 0.4942], ["Si", 0.3333, 0.8333, 0.4942], ["Si", 0.1667, 1.0, 0.4942], ["Si", 0.3333, 0.3333, 0.4942], ["Si", 0.5, 0.6667, 0.4942], ["Si", 0.5, 0.1667, 0.4942], ["Si", 0.6667, 0.5, 0.4942], ["Si", 0.8333, 0.8333, 0.4942], ["Si", 0.6667, 1.0, 0.4942], ["Si", 0.8333, 0.3333, 0.4942], ["Si", 0.0, 0.6667, 0.4942], ["Si", 0.0, 0.1667, 0.4942], ["C", 0.1667, 0.6667, 0.4803], ["C", 0.3333, 0.0, 0.4803], ["C", 0.1667, 0.1667, 0.4803], ["C", 0.3333, 0.5, 0.4803], ["C", 0.5, 0.8333, 0.4803], ["C", 0.5, 0.3333, 0.4803], ["C", 0.6667, 0.6667, 0.4803], ["C", 0.8333, 0.0, 0.4803], ["C", 0.6667, 0.1667, 0.4803], ["C", 0.8333, 0.5, 0.4803], ["C", 0.0, 0.8333, 0.4803], ["C", 0.0, 0.3333, 0.4803], ["Si", 0.1667, 0.6667, 0.4385], ["Si", 0.3333, 0.0, 0.4385], ["Si", 0.1667, 0.1667, 0.4385], ["Si", 0.3333, 0.5, 0.4385], ["Si", 0.5, 0.8333, 0.4385], ["Si", 0.5, 0.3333, 0.4385], ["Si", 0.6667, 0.6667, 0.4385], ["Si", 0.8333, 0.0, 0.4385], ["Si", 0.6667, 0.1667, 0.4385], ["Si", 0.8333, 0.5, 0.4385], ["Si", 0.0, 0.8333, 0.4385], ["Si", 0.0, 0.3333, 0.4385], ["C", 1.0, 0.5, 0.4248], ["C", 0.1667, 0.8333, 0.4248], ["C", 0.0, 0.0, 0.4248], ["C", 0.1667, 0.3333, 0.4248], ["C", 0.3333, 0.6667, 0.4248], ["C", 0.3333, 0.1667, 0.4248], ["C", 0.5, 0.5, 0.4248], ["C", 0.6667, 0.8333, 0.4248], ["C", 0.5, 1.0, 0.4248], ["C", 0.6667, 0.3333, 0.4248], ["C", 0.8333, 0.6667, 0.4248], ["C", 0.8333, 0.1667, 0.4248], ["Si", 1.0, 0.5, 0.3829], ["Si", 0.1667, 0.8333, 0.3829], ["Si", 0.0, 0.0, 0.3829], ["Si", 0.1667, 0.3333, 0.3829], ["Si", 0.3333, 0.6667, 0.3829], ["Si", 0.3333, 0.1667, 0.3829], ["Si", 0.5, 0.5, 0.3829], ["Si", 0.6667, 0.8333, 0.3829], ["Si", 0.5, 1.0, 0.3829], ["Si", 0.6667, 0.3333, 0.3829], ["Si", 0.8333, 0.6667, 0.3829], ["Si", 0.8333, 0.1667, 0.3829], ["C", 0.1667, 0.6667, 0.369], ["C", 0.3333, 0.0, 0.369], ["C", 0.1667, 0.1667, 0.369], ["C", 0.3333, 0.5, 0.369], ["C", 0.5, 0.8333, 0.369], ["C", 0.5, 0.3333, 0.369], ["C", 0.6667, 0.6667, 0.369], ["C", 0.8333, 0.0, 0.369], ["C", 0.6667, 0.1667, 0.369], ["C", 0.8333, 0.5, 0.369], ["C", 0.0, 0.8333, 0.369], ["C", 0.0, 0.3333, 0.369], ["H", 0.1667, 0.6667, 0.3454], ["H", 0.3333, 0.0, 0.3454], ["H", 0.1667, 0.1667, 0.3454], ["H", 0.3333, 0.5, 0.3454], ["H", 0.5, 0.8333, 0.3454], ["H", 0.5, 0.3333, 0.3454], ["H", 0.6667, 0.6667, 0.3454], ["H", 0.8333, 0.0, 0.3454], ["H", 0.6667, 0.1667, 0.3454], ["H", 0.8333, 0.5, 0.3454], ["H", 0.0, 0.8333, 0.3454], ["H", 0.0, 0.3333, 0.3454], ["Si", 0.0009, 0.5029, 0.0006], ["Si", 0.1665, 0.8372, 0.0011], ["Si", 0.999, 0.008, 0.9972], ["Si", 0.1635, 0.3372, 0.9984], ["Si", 0.3328, 0.6706, 0.0001], ["Si", 0.333, 0.1709, 0.0005], ["Si", 0.4995, 0.5033, 0.9998], ["Si", 0.6633, 0.8343, 0.0006], ["Si", 0.5007, 0.0033, 0.0009], ["Si", 0.6661, 0.3385, 0.0002], ["Si", 0.8322, 0.668, 0.9993], ["Si", 0.836, 0.1729, 0.9986], ["C", 0.1672, 0.6704, 0.0143], ["C", 0.3339, 0.0041, 0.0148], ["C", 0.1653, 0.1705, 0.0129], ["C", 0.3324, 0.5026, 0.013], ["C", 0.4983, 0.8356, 0.0144], ["C", 0.4991, 0.3371, 0.0141], ["C", 0.6663, 0.6686, 0.014], ["C", 0.8319, 0.0029, 0.0128], ["C", 0.6682, 0.1712, 0.0129], ["C", 0.8341, 0.5033, 0.014], ["C", 0.9979, 0.8381, 0.0121], ["C", 0.9997, 0.3362, 0.0143], ["Si", 0.167, 0.6672, 0.0558], ["Si", 0.3335, 0.0007, 0.0559], ["Si", 0.166, 0.1672, 0.055], ["Si", 0.3329, 0.5001, 0.0552], ["Si", 0.4994, 0.8335, 0.0559], ["Si", 0.4997, 0.334, 0.0556], ["Si", 0.6667, 0.6668, 0.0555], ["Si", 0.8336, 0.0007, 0.0549], ["Si", 0.6674, 0.1677, 0.0552], ["Si", 0.8334, 0.5005, 0.0555], ["Si", 0.9993, 0.8346, 0.0549], ["Si", 0.9999, 0.3335, 0.0555], ["C", 0.1667, 0.5, 0.0694], ["C", 0.3333, 0.8333, 0.0694], ["C", 0.1667, 1.0, 0.0694], ["C", 0.3333, 0.3333, 0.0694], ["C", 0.5, 0.6667, 0.0694], ["C", 0.5, 0.1667, 0.0694], ["C", 0.6667, 0.5, 0.0694], ["C", 0.8333, 0.8333, 0.0694], ["C", 0.6667, 1.0, 0.0694], ["C", 0.8333, 0.3333, 0.0694], ["C", 0.0, 0.6667, 0.0694], ["C", 0.0, 0.1667, 0.0694], ["Si", 0.1667, 0.5, 0.1113], ["Si", 0.3333, 0.8333, 0.1113], ["Si", 0.1667, 1.0, 0.1113], ["Si", 0.3333, 0.3333, 0.1113], ["Si", 0.5, 0.6667, 0.1113], ["Si", 0.5, 0.1667, 0.1113], ["Si", 0.6667, 0.5, 0.1113], ["Si", 0.8333, 0.8333, 0.1113], ["Si", 0.6667, 1.0, 0.1113], ["Si", 0.8333, 0.3333, 0.1113], ["Si", 0.0, 0.6667, 0.1113], ["Si", 0.0, 0.1667, 0.1113], ["C", 0.1667, 0.6667, 0.1252], ["C", 0.3333, 0.0, 0.1252], ["C", 0.1667, 0.1667, 0.1252], ["C", 0.3333, 0.5, 0.1252], ["C", 0.5, 0.8333, 0.1252], ["C", 0.5, 0.3333, 0.1252], ["C", 0.6667, 0.6667, 0.1252], ["C", 0.8333, 0.0, 0.1252], ["C", 0.6667, 0.1667, 0.1252], ["C", 0.8333, 0.5, 0.1252], ["C", 0.0, 0.8333, 0.1252], ["C", 0.0, 0.3333, 0.1252], ["Si", 0.1667, 0.6667, 0.1669], ["Si", 0.3333, 0.0, 0.1669], ["Si", 0.1667, 0.1667, 0.1669], ["Si", 0.3333, 0.5, 0.1669], ["Si", 0.5, 0.8333, 0.1669], ["Si", 0.5, 0.3333, 0.1669], ["Si", 0.6667, 0.6667, 0.1669], ["Si", 0.8333, 0.0, 0.1669], ["Si", 0.6667, 0.1667, 0.1669], ["Si", 0.8333, 0.5, 0.1669], ["Si", 0.0, 0.8333, 0.1669], ["Si", 0.0, 0.3333, 0.1669], ["C", 1.0, 0.5, 0.1807], ["C", 0.1667, 0.8333, 0.1807], ["C", 0.0, 0.0, 0.1807], ["C", 0.1667, 0.3333, 0.1807], ["C", 0.3333, 0.6667, 0.1807], ["C", 0.3333, 0.1667, 0.1807], ["C", 0.5, 0.5, 0.1807], ["C", 0.6667, 0.8333, 0.1807], ["C", 0.5, 1.0, 0.1807], ["C", 0.6667, 0.3333, 0.1807], ["C", 0.8333, 0.6667, 0.1807], ["C", 0.8333, 0.1667, 0.1807], ["Si", 1.0, 0.5, 0.2225], ["Si", 0.1667, 0.8333, 0.2225], ["Si", 0.0, 0.0, 0.2225], ["Si", 0.1667, 0.3333, 0.2225], ["Si", 0.3333, 0.6667, 0.2225], ["Si", 0.3333, 0.1667, 0.2225], ["Si", 0.5, 0.5, 0.2225], ["Si", 0.6667, 0.8333, 0.2225], ["Si", 0.5, 1.0, 0.2225], ["Si", 0.6667, 0.3333, 0.2225], ["Si", 0.8333, 0.6667, 0.2225], ["Si", 0.8333, 0.1667, 0.2225], ["C", 0.1667, 0.6667, 0.2364], ["C", 0.3333, 0.0, 0.2364], ["C", 0.1667, 0.1667, 0.2364], ["C", 0.3333, 0.5, 0.2364], ["C", 0.5, 0.8333, 0.2364], ["C", 0.5, 0.3333, 0.2364], ["C", 0.6667, 0.6667, 0.2364], ["C", 0.8333, 0.0, 0.2364], ["C", 0.6667, 0.1667, 0.2364], ["C", 0.8333, 0.5, 0.2364], ["C", 0.0, 0.8333, 0.2364], ["C", 0.0, 0.3333, 0.2364], ["H", 0.1667, 0.6667, 0.2601], ["H", 0.3333, 0.0, 0.2601], ["H", 0.1667, 0.1667, 0.2601], ["H", 0.3333, 0.5, 0.2601], ["H", 0.5, 0.8333, 0.2601], ["H", 0.5, 0.3333, 0.2601], ["H", 0.6667, 0.6667, 0.2601], ["H", 0.8333, 0.0, 0.2601], ["H", 0.6667, 0.1667, 0.2601], ["H", 0.8333, 0.5, 0.2601], ["H", 0.0, 0.8333, 0.2601], ["H", 0.0, 0.3333, 0.2601], ["O", 0.8362, 0.0768, 0.9064], ["O", 0.5257, 0.2245, 0.8554], ["Ti", 0.6818, 0.2521, 0.8223], ["O", 0.8309, 0.1759, 0.6408], ["O", 0.6523, 0.0195, 0.6907], ["O", 0.9156, 0.0313, 0.818], ["O", 0.4918, 0.0007, 0.9647], ["O", 0.6604, 0.4287, 0.9057], ["Ti", 0.6726, 0.999, 0.878], ["O", 0.1591, 0.4584, 0.6895], ["O", 0.6611, 0.5149, 0.6829], ["O", 0.4894, 0.9549, 0.8609], ["O", 0.0247, 0.4433, 0.7538], ["Ti", 0.6423, 0.1504, 0.6674], ["O", 0.5193, 0.7535, 0.8001], ["O", 0.2367, 0.6196, 0.7948], ["O", 0.1618, 0.8553, 0.6424], ["O", 0.3615, 0.8981, 0.7571], ["O", 0.489, 0.6418, 0.6883], ["O", 0.6362, 0.8192, 0.965], ["O", 0.3336, 0.6686, 0.9631], ["O", 0.9811, 0.7015, 0.6888], ["O", 0.8174, 0.6513, 0.9631], ["Ti", 0.4878, 0.3232, 0.667], ["Nb", 0.7647, 0.9921, 0.719], ["O", 0.8259, 0.2663, 0.7986], ["O", 0.3554, 0.1541, 0.7461], ["O", 0.3254, 0.5565, 0.9133], ["O", 0.7587, 0.6349, 0.8652], ["O", 0.7544, 0.1582, 0.8487], ["Ti", 0.9397, 0.2115, 0.8257], ["O", 0.1453, 0.0194, 0.6971], ["O", 0.5288, 0.2053, 0.6882], ["Nb", 0.2183, 0.3889, 0.8842], ["O", 0.7171, 0.8726, 0.864], ["O", 0.6641, 0.3386, 0.6416], ["O", 0.0778, 0.3011, 0.7973], ["O", 0.9977, 0.9849, 0.6423], ["O", 0.3556, 0.1906, 0.6407], ["Nb", 0.9388, 0.9364, 0.7855], ["O", 0.9776, 0.4953, 0.6439], ["O", 0.3585, 0.4507, 0.7878], ["O", 0.1298, 0.9802, 0.781], ["O", 0.0538, 0.3797, 0.9123], ["Ti", 0.6626, 0.6987, 0.6713], ["O", 0.7096, 0.4139, 0.7814], ["Ti", 0.3314, 0.0283, 0.7765], ["O", 0.6606, 0.3581, 0.9644], ["Ti", 0.7881, 0.7766, 0.8871], ["O", 0.1733, 0.2753, 0.7402], ["O", 0.1779, 0.8499, 0.9651], ["O", 0.1498, 0.3406, 0.9626], ["O", 0.4901, 0.1299, 0.8037], ["O", 0.8173, 0.4715, 0.7221], ["O", 0.8302, 0.6732, 0.643], ["Nb", 0.8263, 0.3598, 0.7529], ["O", 0.9983, 0.034, 0.961], ["O", 0.4838, 0.493, 0.6414], ["O", 0.1258, 0.6964, 0.8573], ["O", 0.4055, 0.3821, 0.8792], ["Nb", 0.4281, 0.765, 0.7651], ["O", 0.1543, 0.3357, 0.6416], ["O", 0.9792, 0.8404, 0.8976], ["O", 0.2745, 0.8884, 0.8116], ["O", 0.5735, 0.5172, 0.8272], ["O", 0.3095, 0.9655, 0.9109], ["Ti", 0.4357, 0.571, 0.8187], ["O", 0.3261, 0.6406, 0.6417], ["Nb", 0.19, 0.4197, 0.7663], ["O", 0.6606, 0.8129, 0.6413], ["O", 0.7835, 0.8449, 0.6967], ["Nb", 0.5046, 0.7137, 0.9335], ["Nb", 0.8412, 0.5188, 0.6781], ["O", 0.5104, 0.5113, 0.963], ["Ti", 0.1465, 0.6953, 0.8171], ["O", 0.7625, 0.1772, 0.7395], ["Nb", 0.9933, 0.3044, 0.6714], ["Ti", 0.3921, 0.0268, 0.8429], ["Ti", 0.2519, 0.1872, 0.7186], ["Nb", 0.9902, 0.1747, 0.9337], ["O", 0.8532, 0.1816, 0.9628], ["O", 0.0616, 0.2964, 0.8566], ["O", 0.3509, 0.3357, 0.6909], ["Ti", 0.3355, 0.0035, 0.9488], ["O", 0.1347, 0.6762, 0.915], ["O", 0.8974, 0.0053, 0.752], ["O", 0.2256, 0.9831, 0.8606], ["O", 0.3198, 0.5278, 0.8506], ["O", 0.6023, 0.8646, 0.7424], ["Nb", 0.1414, 0.8233, 0.8889], ["Ti", 0.0488, 0.8842, 0.6687], ["O", 0.5166, 0.0229, 0.6405], ["O", 0.9675, 0.6385, 0.8036], ["Ti", 0.7695, 0.5628, 0.8068], ["O", 0.648, 0.6714, 0.9163], ["O", 0.5457, 0.8649, 0.9104], ["Ti", 0.3283, 0.5135, 0.6687], ["O", 0.3292, 0.6023, 0.7429], ["O", 0.9499, 0.1554, 0.6962], ["O", 0.1512, 0.213, 0.9067], ["O", 0.8323, 0.3246, 0.6837], ["Nb", 0.5861, 0.4188, 0.8675], ["O", 0.7569, 0.4321, 0.8383], ["Ti", 0.6645, 0.5044, 0.943], ["O", 0.3362, 0.163, 0.9643], ["O", 0.8008, 0.7424, 0.7901], ["O", 0.0164, 0.5129, 0.9649], ["Ti", 0.1485, 0.5412, 0.9362]]}, "structure_after_r2scan": {"lattice_angstrom": [[9.228, 5.328, 0.0], [-9.228, 5.328, 0.0], [0.0, 0.0, 45.263]], "sites_fractional": [["Si", 0.9961, 0.4991, 0.6077], ["Si", 0.166, 0.835, 0.6061], ["Si", 0.9988, 0.9958, 0.6061], ["Si", 0.1642, 0.3307, 0.6048], ["Si", 0.3317, 0.662, 0.6061], ["Si", 0.3361, 0.1678, 0.6052], ["Si", 0.4973, 0.4969, 0.6047], ["Si", 0.6648, 0.8288, 0.6055], ["Si", 0.5014, 0.0005, 0.6049], ["Si", 0.6676, 0.3332, 0.6049], ["Si", 0.8321, 0.6665, 0.6061], ["Si", 0.8322, 0.1651, 0.6047], ["C", 0.1654, 0.6658, 0.5936], ["C", 0.3334, 0.9993, 0.5919], ["C", 0.1658, 0.1643, 0.5923], ["C", 0.3314, 0.4969, 0.5912], ["C", 0.4983, 0.8309, 0.5924], ["C", 0.5014, 0.3334, 0.591], ["C", 0.6652, 0.6636, 0.5915], ["C", 0.8324, 0.9976, 0.5923], ["C", 0.6672, 0.1669, 0.5909], ["C", 0.8333, 0.5008, 0.5922], ["C", 0.9987, 0.8311, 0.5915], ["C", 0.999, 0.334, 0.592], ["Si", 0.1661, 0.6663, 0.5507], ["Si", 0.3331, 0.9997, 0.55], ["Si", 0.1663, 0.166, 0.5501], ["Si", 0.333, 0.4994, 0.5497], ["Si", 0.4995, 0.8326, 0.5502], ["Si", 0.5005, 0.3335, 0.5496], ["Si", 0.6665, 0.6658, 0.5499], ["Si", 0.8332, 0.9993, 0.5501], ["Si", 0.6668, 0.1669, 0.5496], ["Si", 0.8336, 0.5004, 0.5502], ["Si", 0.9996, 0.8327, 0.55], ["Si", 0.9998, 0.3339, 0.5501], ["C", 0.1667, 0.5, 0.536], ["C", 0.3333, 0.8333, 0.536], ["C", 0.1667, 1.0, 0.536], ["C", 0.3333, 0.3333, 0.536], ["C", 0.5, 0.6667, 0.536], ["C", 0.5, 0.1667, 0.536], ["C", 0.6667, 0.5, 0.536], ["C", 0.8333, 0.8333, 0.536], ["C", 0.6667, 1.0, 0.536], ["C", 0.8333, 0.3333, 0.536], ["C", 0.0, 0.6667, 0.536], ["C", 0.0, 0.1667, 0.536], ["Si", 0.1667, 0.5, 0.4942], ["Si", 0.3333, 0.8333, 0.4942], ["Si", 0.1667, 1.0, 0.4942], ["Si", 0.3333, 0.3333, 0.4942], ["Si", 0.5, 0.6667, 0.4942], ["Si", 0.5, 0.1667, 0.4942], ["Si", 0.6667, 0.5, 0.4942], ["Si", 0.8333, 0.8333, 0.4942], ["Si", 0.6667, 1.0, 0.4942], ["Si", 0.8333, 0.3333, 0.4942], ["Si", 0.0, 0.6667, 0.4942], ["Si", 0.0, 0.1667, 0.4942], ["C", 0.1667, 0.6667, 0.4803], ["C", 0.3333, 0.0, 0.4803], ["C", 0.1667, 0.1667, 0.4803], ["C", 0.3333, 0.5, 0.4803], ["C", 0.5, 0.8333, 0.4803], ["C", 0.5, 0.3333, 0.4803], ["C", 0.6667, 0.6667, 0.4803], ["C", 0.8333, 0.0, 0.4803], ["C", 0.6667, 0.1667, 0.4803], ["C", 0.8333, 0.5, 0.4803], ["C", 0.0, 0.8333, 0.4803], ["C", 0.0, 0.3333, 0.4803], ["Si", 0.1667, 0.6667, 0.4385], ["Si", 0.3333, 0.0, 0.4385], ["Si", 0.1667, 0.1667, 0.4385], ["Si", 0.3333, 0.5, 0.4385], ["Si", 0.5, 0.8333, 0.4385], ["Si", 0.5, 0.3333, 0.4385], ["Si", 0.6667, 0.6667, 0.4385], ["Si", 0.8333, 0.0, 0.4385], ["Si", 0.6667, 0.1667, 0.4385], ["Si", 0.8333, 0.5, 0.4385], ["Si", 0.0, 0.8333, 0.4385], ["Si", 0.0, 0.3333, 0.4385], ["C", 1.0, 0.5, 0.4248], ["C", 0.1667, 0.8333, 0.4248], ["C", 0.0, 0.0, 0.4248], ["C", 0.1667, 0.3333, 0.4248], ["C", 0.3333, 0.6667, 0.4248], ["C", 0.3333, 0.1667, 0.4248], ["C", 0.5, 0.5, 0.4248], ["C", 0.6667, 0.8333, 0.4248], ["C", 0.5, 1.0, 0.4248], ["C", 0.6667, 0.3333, 0.4248], ["C", 0.8333, 0.6667, 0.4248], ["C", 0.8333, 0.1667, 0.4248], ["Si", 1.0, 0.5, 0.3829], ["Si", 0.1667, 0.8333, 0.3829], ["Si", 0.0, 0.0, 0.3829], ["Si", 0.1667, 0.3333, 0.3829], ["Si", 0.3333, 0.6667, 0.3829], ["Si", 0.3333, 0.1667, 0.3829], ["Si", 0.5, 0.5, 0.3829], ["Si", 0.6667, 0.8333, 0.3829], ["Si", 0.5, 1.0, 0.3829], ["Si", 0.6667, 0.3333, 0.3829], ["Si", 0.8333, 0.6667, 0.3829], ["Si", 0.8333, 0.1667, 0.3829], ["C", 0.1667, 0.6667, 0.369], ["C", 0.3333, 0.0, 0.369], ["C", 0.1667, 0.1667, 0.369], ["C", 0.3333, 0.5, 0.369], ["C", 0.5, 0.8333, 0.369], ["C", 0.5, 0.3333, 0.369], ["C", 0.6667, 0.6667, 0.369], ["C", 0.8333, 0.0, 0.369], ["C", 0.6667, 0.1667, 0.369], ["C", 0.8333, 0.5, 0.369], ["C", 0.0, 0.8333, 0.369], ["C", 0.0, 0.3333, 0.369], ["H", 0.1667, 0.6667, 0.3454], ["H", 0.3333, 0.0, 0.3454], ["H", 0.1667, 0.1667, 0.3454], ["H", 0.3333, 0.5, 0.3454], ["H", 0.5, 0.8333, 0.3454], ["H", 0.5, 0.3333, 0.3454], ["H", 0.6667, 0.6667, 0.3454], ["H", 0.8333, 0.0, 0.3454], ["H", 0.6667, 0.1667, 0.3454], ["H", 0.8333, 0.5, 0.3454], ["H", 0.0, 0.8333, 0.3454], ["H", 0.0, 0.3333, 0.3454], ["Si", 0.0021, 0.5005, 0.0005], ["Si", 0.1669, 0.8345, 0.0009], ["Si", 0.9996, 0.0047, 0.9978], ["Si", 0.1645, 0.3347, 0.9989], ["Si", 0.3345, 0.6676, 0.0002], ["Si", 0.3335, 0.1681, 0.0003], ["Si", 0.5011, 0.5006, 0.9998], ["Si", 0.6643, 0.8315, 0.0005], ["Si", 0.5008, 0.0005, 0.0008], ["Si", 0.6665, 0.3348, 0.0005], ["Si", 0.8325, 0.6645, 0.9994], ["Si", 0.8363, 0.17, 0.9991], ["C", 0.1684, 0.6683, 0.0139], ["C", 0.334, 0.0015, 0.0147], ["C", 0.1662, 0.1684, 0.0129], ["C", 0.3337, 0.5, 0.013], ["C", 0.4995, 0.8335, 0.0142], ["C", 0.4996, 0.3344, 0.014], ["C", 0.6674, 0.6664, 0.0139], ["C", 0.8322, 0.0001, 0.0128], ["C", 0.6683, 0.1682, 0.013], ["C", 0.8349, 0.5004, 0.0139], ["C", 0.9984, 0.8352, 0.0121], ["C", 0.0003, 0.3341, 0.0144], ["Si", 0.1673, 0.6669, 0.0556], ["Si", 0.3335, 0.0003, 0.0559], ["Si", 0.1662, 0.1669, 0.055], ["Si", 0.3332, 0.4995, 0.0552], ["Si", 0.4995, 0.8331, 0.0558], ["Si", 0.4996, 0.3336, 0.0556], ["Si", 0.6669, 0.6664, 0.0555], ["Si", 0.8334, 0.0001, 0.055], ["Si", 0.6673, 0.1671, 0.0553], ["Si", 0.8336, 0.5, 0.0555], ["Si", 0.9992, 0.8339, 0.0549], ["Si", 0.9999, 0.3332, 0.0556], ["C", 0.1667, 0.5, 0.0694], ["C", 0.3333, 0.8333, 0.0694], ["C", 0.1667, 1.0, 0.0694], ["C", 0.3333, 0.3333, 0.0694], ["C", 0.5, 0.6667, 0.0694], ["C", 0.5, 0.1667, 0.0694], ["C", 0.6667, 0.5, 0.0694], ["C", 0.8333, 0.8333, 0.0694], ["C", 0.6667, 1.0, 0.0694], ["C", 0.8333, 0.3333, 0.0694], ["C", 0.0, 0.6667, 0.0694], ["C", 0.0, 0.1667, 0.0694], ["Si", 0.1667, 0.5, 0.1113], ["Si", 0.3333, 0.8333, 0.1113], ["Si", 0.1667, 1.0, 0.1113], ["Si", 0.3333, 0.3333, 0.1113], ["Si", 0.5, 0.6667, 0.1113], ["Si", 0.5, 0.1667, 0.1113], ["Si", 0.6667, 0.5, 0.1113], ["Si", 0.8333, 0.8333, 0.1113], ["Si", 0.6667, 1.0, 0.1113], ["Si", 0.8333, 0.3333, 0.1113], ["Si", 0.0, 0.6667, 0.1113], ["Si", 0.0, 0.1667, 0.1113], ["C", 0.1667, 0.6667, 0.1252], ["C", 0.3333, 0.0, 0.1252], ["C", 0.1667, 0.1667, 0.1252], ["C", 0.3333, 0.5, 0.1252], ["C", 0.5, 0.8333, 0.1252], ["C", 0.5, 0.3333, 0.1252], ["C", 0.6667, 0.6667, 0.1252], ["C", 0.8333, 0.0, 0.1252], ["C", 0.6667, 0.1667, 0.1252], ["C", 0.8333, 0.5, 0.1252], ["C", 0.0, 0.8333, 0.1252], ["C", 0.0, 0.3333, 0.1252], ["Si", 0.1667, 0.6667, 0.1669], ["Si", 0.3333, 0.0, 0.1669], ["Si", 0.1667, 0.1667, 0.1669], ["Si", 0.3333, 0.5, 0.1669], ["Si", 0.5, 0.8333, 0.1669], ["Si", 0.5, 0.3333, 0.1669], ["Si", 0.6667, 0.6667, 0.1669], ["Si", 0.8333, 0.0, 0.1669], ["Si", 0.6667, 0.1667, 0.1669], ["Si", 0.8333, 0.5, 0.1669], ["Si", 0.0, 0.8333, 0.1669], ["Si", 0.0, 0.3333, 0.1669], ["C", 1.0, 0.5, 0.1807], ["C", 0.1667, 0.8333, 0.1807], ["C", 0.0, 0.0, 0.1807], ["C", 0.1667, 0.3333, 0.1807], ["C", 0.3333, 0.6667, 0.1807], ["C", 0.3333, 0.1667, 0.1807], ["C", 0.5, 0.5, 0.1807], ["C", 0.6667, 0.8333, 0.1807], ["C", 0.5, 1.0, 0.1807], ["C", 0.6667, 0.3333, 0.1807], ["C", 0.8333, 0.6667, 0.1807], ["C", 0.8333, 0.1667, 0.1807], ["Si", 1.0, 0.5, 0.2225], ["Si", 0.1667, 0.8333, 0.2225], ["Si", 0.0, 0.0, 0.2225], ["Si", 0.1667, 0.3333, 0.2225], ["Si", 0.3333, 0.6667, 0.2225], ["Si", 0.3333, 0.1667, 0.2225], ["Si", 0.5, 0.5, 0.2225], ["Si", 0.6667, 0.8333, 0.2225], ["Si", 0.5, 1.0, 0.2225], ["Si", 0.6667, 0.3333, 0.2225], ["Si", 0.8333, 0.6667, 0.2225], ["Si", 0.8333, 0.1667, 0.2225], ["C", 0.1667, 0.6667, 0.2364], ["C", 0.3333, 0.0, 0.2364], ["C", 0.1667, 0.1667, 0.2364], ["C", 0.3333, 0.5, 0.2364], ["C", 0.5, 0.8333, 0.2364], ["C", 0.5, 0.3333, 0.2364], ["C", 0.6667, 0.6667, 0.2364], ["C", 0.8333, 0.0, 0.2364], ["C", 0.6667, 0.1667, 0.2364], ["C", 0.8333, 0.5, 0.2364], ["C", 0.0, 0.8333, 0.2364], ["C", 0.0, 0.3333, 0.2364], ["H", 0.1667, 0.6667, 0.2601], ["H", 0.3333, 0.0, 0.2601], ["H", 0.1667, 0.1667, 0.2601], ["H", 0.3333, 0.5, 0.2601], ["H", 0.5, 0.8333, 0.2601], ["H", 0.5, 0.3333, 0.2601], ["H", 0.6667, 0.6667, 0.2601], ["H", 0.8333, 0.0, 0.2601], ["H", 0.6667, 0.1667, 0.2601], ["H", 0.8333, 0.5, 0.2601], ["H", 0.0, 0.8333, 0.2601], ["H", 0.0, 0.3333, 0.2601], ["O", 0.8358, 0.0704, 0.9071], ["O", 0.529, 0.1976, 0.8556], ["Ti", 0.6891, 0.2264, 0.8214], ["O", 0.8321, 0.1706, 0.6409], ["O", 0.6608, 0.0104, 0.6911], ["O", 0.9272, 0.0044, 0.8179], ["O", 0.4909, 0.9967, 0.9646], ["O", 0.6744, 0.4206, 0.9054], ["Ti", 0.6803, 0.9785, 0.8789], ["O", 0.1631, 0.4502, 0.6897], ["O", 0.6678, 0.5068, 0.6835], ["O", 0.4935, 0.9271, 0.8607], ["O", 0.0389, 0.4287, 0.7556], ["Ti", 0.6469, 0.1401, 0.6675], ["O", 0.533, 0.7229, 0.7987], ["O", 0.2546, 0.5871, 0.7968], ["O", 0.1601, 0.8483, 0.6424], ["O", 0.3681, 0.8652, 0.7573], ["O", 0.4958, 0.6352, 0.688], ["O", 0.6402, 0.8121, 0.9647], ["O", 0.3386, 0.6596, 0.9632], ["O", 0.9842, 0.6922, 0.6888], ["O", 0.8176, 0.6434, 0.963], ["Ti", 0.4927, 0.3156, 0.6668], ["Nb", 0.7788, 0.9839, 0.7183], ["O", 0.836, 0.2411, 0.7988], ["O", 0.3637, 0.1252, 0.7456], ["O", 0.3327, 0.5333, 0.9144], ["O", 0.7673, 0.6144, 0.8614], ["O", 0.7591, 0.1296, 0.8478], ["Ti", 0.9457, 0.1826, 0.8263], ["O", 0.1503, 0.0076, 0.6967], ["O", 0.5318, 0.1952, 0.6881], ["Nb", 0.2234, 0.3668, 0.8855], ["O", 0.7357, 0.8588, 0.8656], ["O", 0.6682, 0.3331, 0.6418], ["O", 0.0842, 0.2726, 0.7974], ["O", 0.9993, 0.982, 0.6422], ["O", 0.3579, 0.1858, 0.6408], ["Nb", 0.949, 0.9113, 0.7851], ["O", 0.9793, 0.4902, 0.6443], ["O", 0.3644, 0.4131, 0.788], ["O", 0.1383, 0.9508, 0.7808], ["O", 0.0591, 0.367, 0.9121], ["Ti", 0.6692, 0.6923, 0.67], ["O", 0.7226, 0.3918, 0.7833], ["Ti", 0.3385, 0.9985, 0.7757], ["O", 0.6605, 0.349, 0.9645], ["Ti", 0.7965, 0.7481, 0.8861], ["O", 0.1787, 0.247, 0.7405], ["O", 0.1781, 0.8458, 0.9648], ["O", 0.1523, 0.3388, 0.9627], ["O", 0.4974, 0.1025, 0.8031], ["O", 0.8311, 0.4599, 0.7234], ["O", 0.8306, 0.6713, 0.6431], ["Nb", 0.8413, 0.3469, 0.7537], ["O", 0.9989, 0.0287, 0.9614], ["O", 0.4885, 0.4891, 0.6416], ["O", 0.1483, 0.6745, 0.8581], ["O", 0.4106, 0.3571, 0.8804], ["Nb", 0.4457, 0.7399, 0.764], ["O", 0.1588, 0.3318, 0.6415], ["O", 0.9854, 0.8089, 0.8975], ["O", 0.2849, 0.8583, 0.8113], ["O", 0.5709, 0.4834, 0.8281], ["O", 0.3146, 0.9588, 0.9103], ["Ti", 0.4358, 0.5401, 0.8183], ["O", 0.3293, 0.6374, 0.642], ["Nb", 0.1988, 0.3916, 0.7672], ["O", 0.662, 0.8085, 0.6413], ["O", 0.7975, 0.8384, 0.695], ["Nb", 0.5098, 0.6952, 0.9342], ["Nb", 0.8464, 0.51, 0.6788], ["O", 0.5147, 0.5075, 0.9627], ["Ti", 0.1633, 0.6664, 0.8183], ["O", 0.7826, 0.1646, 0.7396], ["Nb", 0.9992, 0.2974, 0.6713], ["Ti", 0.3997, 0.0009, 0.8425], ["Ti", 0.2661, 0.1699, 0.7183], ["Nb", 0.9888, 0.1676, 0.9347], ["O", 0.8551, 0.1775, 0.9632], ["O", 0.0661, 0.2686, 0.8572], ["O", 0.3588, 0.3254, 0.6918], ["Ti", 0.3353, 0.9991, 0.9486], ["O", 0.1585, 0.667, 0.9159], ["O", 0.903, 0.9765, 0.7514], ["O", 0.2288, 0.9553, 0.8588], ["O", 0.3253, 0.5006, 0.8511], ["O", 0.615, 0.849, 0.7412], ["Nb", 0.1552, 0.8045, 0.889], ["Ti", 0.0459, 0.8761, 0.668], ["O", 0.5188, 0.0166, 0.6407], ["O", 0.9796, 0.606, 0.8062], ["Ti", 0.7844, 0.5409, 0.8096], ["O", 0.654, 0.6545, 0.9154], ["O", 0.5485, 0.8428, 0.91], ["Ti", 0.3341, 0.511, 0.6684], ["O", 0.3438, 0.5731, 0.7435], ["O", 0.9579, 0.1452, 0.6954], ["O", 0.1522, 0.1945, 0.9084], ["O", 0.8365, 0.3146, 0.6843], ["Nb", 0.5893, 0.3923, 0.8676], ["O", 0.7625, 0.4016, 0.8397], ["Ti", 0.6691, 0.4954, 0.9428], ["O", 0.3364, 0.1592, 0.964], ["O", 0.817, 0.7171, 0.7915], ["O", 0.02, 0.5068, 0.9647], ["Ti", 0.1557, 0.5243, 0.9378]]}, "definitions": "The barrier for holes is the channel's valence edge less the insulator's, and that for electrons is the insulator's conduction edge less the channel's. By our own rule, the glass's valence edge passes over one filled level for every 20 anions, which in oxides usually puts it 0.2 to 0.7 eV under the highest, and with nitrogen can put it further. Its conduction edge passes over up to as many empty levels that are spread over fewer than ten atoms.", "run_times": ["r²SCAN and HSE06 on the channel's crystal (8 atoms): 8 s on 16 vCPUs (Intel Xeon).", "melt, quench and vibrations of the glass with PET-MAD, 6 runs (96 atoms): 1,550 to 1,651 s each on 4 vCPUs (AMD EPYC).", "r²SCAN relaxation of the glass in the DFT code, 6 runs (96 atoms): 234 to 542 s each on 16 vCPUs (AMD EPYC).", "levels of the glass in the DFT code, once with HSE06 and twice with dielectric-dependent PBE0, 6 runs (96 atoms): 279 to 1,022 s each on 16 vCPUs (AMD EPYC, Intel Xeon).", "melt and quench of the insulator on the channel with PET-MAD, 10 runs (276 atoms): 1,375 to 1,771 s each on 16 vCPUs (AMD EPYC).", "r²SCAN relaxation of the stack in the DFT code, 10 runs (372 atoms): 291 to 764 s each on 16 vCPUs (Intel Xeon)."]}